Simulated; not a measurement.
{"material": "amorphous Hf₈₅Lu₉Sr₆ oxynitride with 50% N", "nominal_atomic_percent": {"Hf": 33.78, "Lu": 3.58, "N": 30.13, "O": 30.13, "Sr": 2.38}, "how_its_cells_were_made": "The learned potential PET-MAD-S 1.6 cooled 6 melts of about 101 atoms (starting temperature 4400 to 4500 K) at 97 to 300 K/ps, with its pressure corrected to DFT's, to 45% of their starting temperature, and then to 300 K in a few ps. VASP, in r²SCAN+rVV10 without spin, then relaxed each glass's atoms and volume at 0 K. Springs kept the hot anions from pairing. So fast a quench leaves more disorder than a real glass has, and the composition may really crystallise or unmix.", "cells": 6, "density": {"method": "The volume that VASP's r²SCAN+rVV10 gave after the learned potential's quench.", "known_error": "It was 4% from the measured density (root mean square) in 45 oxide glasses and dense films.", "g_per_cm3": 9.73}, "thermal_conductivity": {"method": "Calculated by the harmonic theory of Allen and Feldman, in r²SCAN+rVV10 without spin, by our plane-wave PAW DFT code. That relaxed each cell's atoms again at its volume, to 0.003 eV/Å, and found its force constants by perturbation theory, at 500 eV and Γ. They were interpolated to 4×4×4 wavevectors, with the long-ranged forces of the Born charges. A mode's diffusivity sums its couplings to the others by the heat flux, and we gave that sum's delta function a Gaussian's standard deviation of 1 to 1.1 meV, which is four spacings of the lower half of the modes. The modes have Bose–Einstein statistics, and the structure is frozen at every temperature. Anharmonicity, the long free paths of sound waves, any electrons' heat and a film's interfaces are left out.", "known_error": "It usually reads low, and it failed its check on films. For about 55 bulk oxide glasses at room temperature, it gave a median 0.8 of the measured value, and 0.65 to 1.1 for eight in ten. About a quarter of those were measured as diffusivities, which we multiplied by our own heat capacities. For 19 oxide and nitride films the median was 0.8 too, but that range was 0.5 to 1.6, and it predicted the changes between one laboratory's films no better than assuming none. In–Zn and In–Ga–Zn oxides read 0.45 to 0.75, and no oxide of Hf or Zr could be checked. Other temperatures are nearly unchecked, and the cold values can be much lower still, as Si₃N₄'s was at 100 K.", "numerical_tests": "In tests on three to fourteen oxide cells each, other k-points, a higher cutoff or HSE06 moved the value at 300 K by under 2%. Twice the atoms moved Al₂O₃'s by 2%, and SiO₂'s by −1 ± 8%. VASP's force constants, with our own sum, agreed within 3% in two cells.", "cautions": ["Some of these results are doubtful; see the notes after them."], "at_300_k_w_per_m_k": 0.79, "its_standard_error_over_the_cells": 0.007, "by_cell_at_300_k_w_per_m_k": {"1": 0.76, "2": 0.795, "3": 0.802, "4": 0.795, "5": 0.809, "6": 0.78}, "thermal_diffusivity_at_300_k_mm2_per_s": 0.331, "by_temperature_w_per_m_k": {"100 K": 0.412, "150 K": 0.549, "200 K": 0.655, "250 K": 0.733, "300 K": 0.79, "400 K": 0.862, "500 K": 0.902, "600 K": 0.926}, "notes_on_the_results": {"cautions": ["In cell 2, the Bragg reflections are near or over our limit for a glass, so there may be some crystalline order."]}}, "minimum_thermal_conductivity": {"method": "Cahill and Pohl's formula, for comparison, with the speeds of sound from Voigt's averages of VASP's r²SCAN+rVV10 elastic constants. For those a learned potential proposed how the ions follow a strain.", "known_error": "For about 75 oxides and nitrides, the value at 300 K was a median 1.0 times the measured one, and 0.7 to 1.6 for eight in ten. Such cells' Young's moduli average about a fifth under the measured ones, so the speeds are probably a tenth low.", "longitudinal_and_transverse_speeds_km_per_s": [4.63, 2.47], "at_300_k_w_per_m_k": 0.86, "at_high_temperature_w_per_m_k": 0.95}, "thermodynamics": {"method": "Our harmonic sums over the same r²SCAN+rVV10 modes of our DFT code, at constant volume.", "known_error": "They weren't checked against measurements. They leave out anharmonicity, expansion, the glass transition and the configurational entropy.", "heat_capacity_j_per_g_k": {"100 K": 0.112, "150 K": 0.159, "200 K": 0.197, "250 K": 0.225, "300 K": 0.246, "400 K": 0.272, "500 K": 0.288, "600 K": 0.297}, "vibrational_entropy_at_300_k_j_per_k_and_mole_of_atoms": 21.6, "zero_point_energy_mev_per_atom": 65.5}, "vibrations": {"method": "Our sums over the same harmonic r²SCAN+rVV10 modes and Allen–Feldman diffusivities of our DFT code, with the cells pooled. A participation ratio is 1 where all atoms share a mode's energy equally.", "known_error": "They weren't checked against measurements. In four cells of various glasses, VASP's wavenumbers agreed within about 5 cm⁻¹ (root mean square). So small a cell describes the lowest band poorly, and overstates a localised mode's participation ratio.", "columns": ["per cent of the modes", "their mean diffusivity in mm²/s", "per cent of the conductivity at 300 K", "their mean participation ratio at Γ", "per cent of the infrared intensity at Γ, by the Born charges of every cell"], "by_wavenumber_per_cm": {"0 to 50": [2.1, 0.724, 6.1, 0.2, 0.1], "50 to 100": [9.9, 0.446, 17.3, 0.26, 0.8], "100 to 150": [12.8, 0.378, 18.5, 0.27, 1.5], "150 to 200": [9.9, 0.336, 12.4, 0.3, 2.6], "200 to 250": [7.5, 0.199, 5.4, 0.28, 4.3], "250 to 300": [4.7, 0.193, 3.1, 0.22, 11.4], "300 to 350": [5.3, 0.273, 4.7, 0.24, 14.7], "350 to 400": [6.1, 0.324, 6.0, 0.27, 14.7], "400 to 450": [6.8, 0.324, 6.2, 0.28, 12.7], "450 to 500": [6.7, 0.316, 5.5, 0.28, 11.8], "500 to 550": [6.3, 0.303, 4.6, 0.27, 7.7], "550 to 600": [6.0, 0.295, 3.8, 0.27, 6.5], "600 to 650": [4.3, 0.29, 2.4, 0.24, 3.9], "650 to 700": [3.3, 0.311, 1.8, 0.24, 2.5], "700 to 750": [3.4, 0.251, 1.3, 0.2, 1.9], "750 to 800": [2.9, 0.166, 0.7, 0.14, 1.4], "800 to 850": [1.7, 0.08, 0.2, 0.06, 1.1], "850 to 900": [0.3, 0.02, 0.0, 0.03, 0.2]}}, "dielectric_response": {"method": "Perturbation theory in r²SCAN+rVV10 by our DFT code, on a shifted 2×2×2 mesh, with the ions' part from the harmonic modes at Γ. One soft mode can dominate that part in a cell, so these are medians over every cell.", "known_error": "These weren't themselves checked against measurements. In 356 oxide cells both constants were a median 2% above those of a method in VASP, whose static constant erred by about 25% against measured oxides. That one was 1.6 to 1.8 times too high for five of nine films with much La or Zr, and only 0.4 to 0.6 of the four highest measured constants, those of Nb₂O₅, SrTa₂O₆, LaLuO₃ and a bismuth borate.", "electronic_dielectric_constant": 5.86, "static_dielectric_constant": 25.3, "mean_born_charges_e": {"Hf": 4.77, "Lu": 3.77, "N": -3.31, "O": -2.69, "Sr": 2.74}}, "notes_on_the_results": {"remarks": ["1 of the 6 melts showed Bragg peaks at first, and ended amorphous only when cooled again, faster."]}, "run_times": ["r²SCAN+rVV10 relaxation, perturbation theory with a field and Allen–Feldman sums in our DFT code, 6 runs (98 to 103 atoms): 1,004 to 1,374 s each on 16 vCPUs (AMD EPYC)."]}